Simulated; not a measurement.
{"formula": "Rh2S3", "space_group": "Pbcn", "property": "shifts of the vibrations at Γ with pressure", "method": {"name": "harmonic modes at Γ, from force constants by perturbation theory in r²SCAN, in cells with 2% less and more volume, with the shape and atoms relaxed", "program": "The DFT code, with our own scripts for the modes and their slopes", "known_error": "In our tests on 14 insulators without moments, half of 62 measured slopes, all under 10 cm⁻¹ per GPa, were met within 0.4, and nine in ten within 1.1."}, "notes": ["A Grüneisen parameter is −d ln ν/d ln V, and a slope is that times the frequency over the bulk modulus, both at zero pressure and 0 K.", "In our tests, two codes' Grüneisen parameters differed by up to 0.15 for lines above 170 cm⁻¹, and mostly by up to 0.4 for those from 90 to 150, and none under 90 was compared. For a line near 90 cm⁻¹ that pressure softens fast, they were −5.9 and −4.4.", "Polar modes are taken at their transverse frequencies."], "caution": "The crystal's structure or ground state is in some doubt; see the notes after the results.", "structure": {"cell": {"a": 8.514, "b": 6.005, "c": 6.163}, "sites": [["Rh", "8d", 0.1064, 0.2487, 0.0327], ["S", "4c", 0, 0.548, 0.25], ["S", "8d", 0.1515, 0.1092, 0.3935]], "relaxed_in": "r²SCAN", "starting_structure": "a measured one from the Crystallography Open Database"}, "values": {"highest_mode_slope_cm-1_per_GPa": 4.2, "highest_mode_gruneisen_parameter": 1.57, "least_gruneisen_parameter_of_modes_from_50_cm-1": 0.6, "modes": [{"frequency_cm-1": 101, "symmetry": "B3u", "allowed_in": "infrared", "gruneisen_parameter": 1.8, "slope_cm-1_per_GPa": 1.1, "kinetic_energy_and_motion": "Rh 73%, S 27%"}, {"frequency_cm-1": 117, "symmetry": "Au", "allowed_in": "neither Raman nor infrared", "gruneisen_parameter": 1.3, "slope_cm-1_per_GPa": 0.9, "kinetic_energy_and_motion": "Rh 73%, S 27%"}, {"frequency_cm-1": 147, "symmetry": "B1u", "allowed_in": "infrared", "gruneisen_parameter": 2.1, "slope_cm-1_per_GPa": 1.9, "kinetic_energy_and_motion": "Rh 84%, S 16%"}, {"frequency_cm-1": 147, "symmetry": "B3g", "allowed_in": "Raman", "gruneisen_parameter": 1.1, "slope_cm-1_per_GPa": 1.0, "kinetic_energy_and_motion": "Rh 87%"}, {"frequency_cm-1": 148, "symmetry": "Au", "allowed_in": "neither Raman nor infrared", "gruneisen_parameter": 0.8, "slope_cm-1_per_GPa": 0.8, "kinetic_energy_and_motion": "Rh 82%, S 18%"}, {"frequency_cm-1": 152, "symmetry": "B1g", "allowed_in": "Raman", "gruneisen_parameter": 1.4, "slope_cm-1_per_GPa": 1.3, "kinetic_energy_and_motion": "Rh 86%"}, {"frequency_cm-1": 153, "symmetry": "B1u", "allowed_in": "infrared", "gruneisen_parameter": 1.5, "slope_cm-1_per_GPa": 1.4, "kinetic_energy_and_motion": "Rh 85%"}, {"frequency_cm-1": 159, "symmetry": "Ag", "allowed_in": "Raman", "gruneisen_parameter": 0.6, "slope_cm-1_per_GPa": 0.6, "kinetic_energy_and_motion": "Rh 73%, S 27%"}, {"frequency_cm-1": 166, "symmetry": "B3g", "allowed_in": "Raman", "gruneisen_parameter": 0.8, "slope_cm-1_per_GPa": 0.8, "kinetic_energy_and_motion": "Rh 79%, S 21%"}, {"frequency_cm-1": 181, "symmetry": "B3g", "allowed_in": "Raman", "gruneisen_parameter": 1.47, "slope_cm-1_per_GPa": 1.7, "kinetic_energy_and_motion": "Rh 92%"}, {"frequency_cm-1": 181, "symmetry": "B3u", "allowed_in": "infrared", "gruneisen_parameter": 1.45, "slope_cm-1_per_GPa": 1.6, "kinetic_energy_and_motion": "Rh 95%"}, {"frequency_cm-1": 182, "symmetry": "B1g", "allowed_in": "Raman", "gruneisen_parameter": 1.52, "slope_cm-1_per_GPa": 1.7, "kinetic_energy_and_motion": "Rh 99%"}, {"frequency_cm-1": 190, "symmetry": "B2u", "allowed_in": "infrared", "gruneisen_parameter": 1.62, "slope_cm-1_per_GPa": 1.9, "kinetic_energy_and_motion": "Rh 99%"}, {"frequency_cm-1": 193, "symmetry": "Ag", "allowed_in": "Raman", "gruneisen_parameter": 1.2, "slope_cm-1_per_GPa": 1.4, "kinetic_energy_and_motion": "Rh 91%"}, {"frequency_cm-1": 202, "symmetry": "B2g", "allowed_in": "Raman", "gruneisen_parameter": 1.44, "slope_cm-1_per_GPa": 1.8, "kinetic_energy_and_motion": "Rh 93%"}, {"frequency_cm-1": 209, "symmetry": "B2g", "allowed_in": "Raman", "gruneisen_parameter": 1.13, "slope_cm-1_per_GPa": 1.5, "kinetic_energy_and_motion": "Rh 93%"}, {"frequency_cm-1": 209, "symmetry": "Au", "allowed_in": "neither Raman nor infrared", "gruneisen_parameter": 1.4, "slope_cm-1_per_GPa": 1.8, "kinetic_energy_and_motion": "Rh 98%"}, {"frequency_cm-1": 209, "symmetry": "Ag", "allowed_in": "Raman", "gruneisen_parameter": 1.21, "slope_cm-1_per_GPa": 1.6, "kinetic_energy_and_motion": "Rh 95%"}, {"frequency_cm-1": 209, "symmetry": "B2u", "allowed_in": "infrared", "gruneisen_parameter": 2.12, "slope_cm-1_per_GPa": 2.8, "kinetic_energy_and_motion": "Rh 94%"}, {"frequency_cm-1": 217, "symmetry": "B1g", "allowed_in": "Raman", "gruneisen_parameter": 0.97, "slope_cm-1_per_GPa": 1.3, "kinetic_energy_and_motion": "Rh 90%"}, {"frequency_cm-1": 219, "symmetry": "B2g", "allowed_in": "Raman", "gruneisen_parameter": 1.64, "slope_cm-1_per_GPa": 2.2, "kinetic_energy_and_motion": "Rh 98%"}, {"frequency_cm-1": 275, "symmetry": "B3g", "allowed_in": "Raman", "gruneisen_parameter": 1.23, "slope_cm-1_per_GPa": 2.1, "kinetic_energy_and_motion": "S 99%"}, {"frequency_cm-1": 282, "symmetry": "B1g", "allowed_in": "Raman", "gruneisen_parameter": 1.33, "slope_cm-1_per_GPa": 2.3, "kinetic_energy_and_motion": "S 97%"}, {"frequency_cm-1": 284, "symmetry": "B1u", "allowed_in": "infrared", "gruneisen_parameter": 1.48, "slope_cm-1_per_GPa": 2.6, "kinetic_energy_and_motion": "S 94%"}, {"frequency_cm-1": 297, "symmetry": "B3u", "allowed_in": "infrared", "gruneisen_parameter": 1.38, "slope_cm-1_per_GPa": 2.6, "kinetic_energy_and_motion": "S 95%"}, {"frequency_cm-1": 298, "symmetry": "Ag", "allowed_in": "Raman", "gruneisen_parameter": 1.13, "slope_cm-1_per_GPa": 2.1, "kinetic_energy_and_motion": "S 80%, Rh 20%"}, {"frequency_cm-1": 306, "symmetry": "B3u", "allowed_in": "infrared", "gruneisen_parameter": 1.37, "slope_cm-1_per_GPa": 2.6, "kinetic_energy_and_motion": "S 97%"}, {"frequency_cm-1": 306, "symmetry": "B2g", "allowed_in": "Raman", "gruneisen_parameter": 1.38, "slope_cm-1_per_GPa": 2.6, "kinetic_energy_and_motion": "S 94%"}, {"frequency_cm-1": 309, "symmetry": "Au", "allowed_in": "neither Raman nor infrared", "gruneisen_parameter": 1.29, "slope_cm-1_per_GPa": 2.5, "kinetic_energy_and_motion": "S 92%"}, {"frequency_cm-1": 316, "symmetry": "B1u", "allowed_in": "infrared", "gruneisen_parameter": 1.74, "slope_cm-1_per_GPa": 3.4, "kinetic_energy_and_motion": "S 94%; stretches Rh–S"}, {"frequency_cm-1": 322, "symmetry": "B3g", "allowed_in": "Raman", "gruneisen_parameter": 1.48, "slope_cm-1_per_GPa": 3.0, "kinetic_energy_and_motion": "S 90%"}, {"frequency_cm-1": 330, "symmetry": "B3g", "allowed_in": "Raman", "gruneisen_parameter": 1.75, "slope_cm-1_per_GPa": 3.6, "kinetic_energy_and_motion": "S 83%, Rh 17%; stretches Rh–S"}, {"frequency_cm-1": 333, "symmetry": "B3u", "allowed_in": "infrared", "gruneisen_parameter": 2.07, "slope_cm-1_per_GPa": 4.3, "kinetic_energy_and_motion": "S 78%, Rh 22%; stretches Rh–S"}, {"frequency_cm-1": 337, "symmetry": "Ag", "allowed_in": "Raman", "gruneisen_parameter": 1.63, "slope_cm-1_per_GPa": 3.4, "kinetic_energy_and_motion": "S 97%; stretches Rh–S"}, {"frequency_cm-1": 340, "symmetry": "B2g", "allowed_in": "Raman", "gruneisen_parameter": 1.59, "slope_cm-1_per_GPa": 3.4, "kinetic_energy_and_motion": "S 98%; stretches Rh–S"}, {"frequency_cm-1": 341, "symmetry": "B1g", "allowed_in": "Raman", "gruneisen_parameter": 1.67, "slope_cm-1_per_GPa": 3.6, "kinetic_energy_and_motion": "S 90%; stretches Rh–S"}, {"frequency_cm-1": 343, "symmetry": "B2u", "allowed_in": "infrared", "gruneisen_parameter": 1.08, "slope_cm-1_per_GPa": 2.3, "kinetic_energy_and_motion": "S 94%"}, {"frequency_cm-1": 345, "symmetry": "Au", "allowed_in": "neither Raman nor infrared", "gruneisen_parameter": 2.04, "slope_cm-1_per_GPa": 4.4, "kinetic_energy_and_motion": "S 83%, Rh 17%; stretches Rh–S"}, {"frequency_cm-1": 346, "symmetry": "B1g", "allowed_in": "Raman", "gruneisen_parameter": 1.26, "slope_cm-1_per_GPa": 2.7, "kinetic_energy_and_motion": "S 98%"}, {"frequency_cm-1": 346, "symmetry": "B2u", "allowed_in": "infrared", "gruneisen_parameter": 1.74, "slope_cm-1_per_GPa": 3.8, "kinetic_energy_and_motion": "S 99%; stretches Rh–S"}, {"frequency_cm-1": 348, "symmetry": "Ag", "allowed_in": "Raman", "gruneisen_parameter": 2.01, "slope_cm-1_per_GPa": 4.3, "kinetic_energy_and_motion": "S 95%; stretches Rh–S"}, {"frequency_cm-1": 351, "symmetry": "Au", "allowed_in": "neither Raman nor infrared", "gruneisen_parameter": 1.79, "slope_cm-1_per_GPa": 3.9, "kinetic_energy_and_motion": "S 79%, Rh 21%; stretches Rh–S"}, {"frequency_cm-1": 356, "symmetry": "B3u", "allowed_in": "infrared", "gruneisen_parameter": 1.6, "slope_cm-1_per_GPa": 3.5, "kinetic_energy_and_motion": "S 81%, Rh 19%; stretches Rh–S"}, {"frequency_cm-1": 360, "symmetry": "B1u", "allowed_in": "infrared", "gruneisen_parameter": 1.34, "slope_cm-1_per_GPa": 3.0, "kinetic_energy_and_motion": "S 76%, Rh 24%; stretches Rh–S"}, {"frequency_cm-1": 364, "symmetry": "Ag", "allowed_in": "Raman", "gruneisen_parameter": 1.84, "slope_cm-1_per_GPa": 4.2, "kinetic_energy_and_motion": "S 87%; stretches Rh–S"}, {"frequency_cm-1": 370, "symmetry": "B1g", "allowed_in": "Raman", "gruneisen_parameter": 1.83, "slope_cm-1_per_GPa": 4.2, "kinetic_energy_and_motion": "S 93%; stretches Rh–S"}, {"frequency_cm-1": 371, "symmetry": "B1u", "allowed_in": "infrared", "gruneisen_parameter": 1.49, "slope_cm-1_per_GPa": 3.4, "kinetic_energy_and_motion": "S 88%; stretches Rh–S"}, {"frequency_cm-1": 373, "symmetry": "B3g", "allowed_in": "Raman", "gruneisen_parameter": 1.74, "slope_cm-1_per_GPa": 4.0, "kinetic_energy_and_motion": "S 89%; stretches Rh–S"}, {"frequency_cm-1": 376, "symmetry": "B2g", "allowed_in": "Raman", "gruneisen_parameter": 1.56, "slope_cm-1_per_GPa": 3.7, "kinetic_energy_and_motion": "S 94%; stretches Rh–S"}, {"frequency_cm-1": 381, "symmetry": "B2u", "allowed_in": "infrared", "gruneisen_parameter": 1.55, "slope_cm-1_per_GPa": 3.7, "kinetic_energy_and_motion": "S 69%, Rh 31%; stretches Rh–S"}, {"frequency_cm-1": 392, "symmetry": "B2g", "allowed_in": "Raman", "gruneisen_parameter": 1.83, "slope_cm-1_per_GPa": 4.5, "kinetic_energy_and_motion": "S 97%; stretches Rh–S"}, {"frequency_cm-1": 400, "symmetry": "Au", "allowed_in": "neither Raman nor infrared", "gruneisen_parameter": 1.51, "slope_cm-1_per_GPa": 3.8, "kinetic_energy_and_motion": "S 98%; stretches Rh–S"}, {"frequency_cm-1": 400, "symmetry": "B3u", "allowed_in": "infrared", "gruneisen_parameter": 1.46, "slope_cm-1_per_GPa": 3.6, "kinetic_energy_and_motion": "S 86%; stretches Rh–S"}, {"frequency_cm-1": 407, "symmetry": "B2u", "allowed_in": "infrared", "gruneisen_parameter": 1.55, "slope_cm-1_per_GPa": 3.9, "kinetic_energy_and_motion": "S 99%; stretches Rh–S"}, {"frequency_cm-1": 417, "symmetry": "B1u", "allowed_in": "infrared", "gruneisen_parameter": 1.45, "slope_cm-1_per_GPa": 3.8, "kinetic_energy_and_motion": "S 86%; stretches Rh–S"}, {"frequency_cm-1": 426, "symmetry": "B3g", "allowed_in": "Raman", "gruneisen_parameter": 1.61, "slope_cm-1_per_GPa": 4.3, "kinetic_energy_and_motion": "S 97%; stretches Rh–S"}, {"frequency_cm-1": 434, "symmetry": "B1g", "allowed_in": "Raman", "gruneisen_parameter": 1.57, "slope_cm-1_per_GPa": 4.2, "kinetic_energy_and_motion": "S 98%; stretches Rh–S"}], "bulk_modulus_GPa": 161, "percent_change_of_axes_for_1_percent_of_volume": {"a": 0.36, "b": 0.3, "c": 0.33}}, "ground_state": {"method": "r²SCAN", "program": "dft", "energy_above_hull_meV_per_atom": 0, "magnetic_order": "none"}, "notes_on_the_results": {"notes": ["A separate calculation of its harmonic spectrum, by frozen waves, found no imaginary mode at its own wavevectors.", "The remaining notes are on the crystal's structure and ground state.", "In r²SCAN, a gap as narrow as this crystal's is often half the real one, or less."]}, "run_times": {"this_property": ["r²SCAN relaxation in a fixed cell, 6 runs (20 atoms, 108 k-points): from 12 s (2 steps) to 22 s (4 steps) on 16 vCPUs (AMD EPYC), summing to 1.7 min.", "r²SCAN DFPT Γ-point phonons with their ground state, 3 runs (20 atoms, 108 k-points): 45 s to 1.9 min each on 16 vCPUs, summing to 4.5 min.", "Together these used 99 vCPU-minutes."]}}